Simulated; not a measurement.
{"formula": "KCeGeSe4", "space_group": "P2_1", "property": "magnetic ordering temperature, exchange couplings and magnons", "method": {"name": "r²SCAN+rVV10 fit to collinear orders' energies, with a classical Monte Carlo", "program": "The DFT code and UppASD 6.0.2", "known_error": "Our tests had too few crystals with such spins to give its error."}, "notes": ["These values belong to the calculated collinear order, which may well not be the real one, and another order would have others.", "The couplings are from the energies of collinear orders, with the relaxed crystal held. 17 runs were made, in cells of up to 28 atoms. The k-meshes have 24 to 48 points.", "The Curie–Weiss temperature is much rougher than an ordering temperature, and can have the wrong sign where couplings compete.", "With the same couplings, quantum spins S would have mean-field and Curie–Weiss temperatures (S + 1)/S times as large as these classical ones.", "The remaining notes are on the crystal's structure and ground state.", "r²SCAN leaves the 4f electron of trivalent Ce at the Fermi level, which can make an insulator a metal. A partly filled 4f shell has several states in r²SCAN, and a calculation can end in one that is up to 0.1 eV per atom above the lowest.", "r²SCAN+rVV10 can choose the wrong magnetic order, or give one to a crystal that really has none."], "caution": "Some of these results are doubtful; see the notes after them.", "structure": {"cell": {"a": 6.866, "b": 7.031, "c": 8.885, "beta": 107.93}, "sites": [["K", "2a", 0.2461, 0, 0.4381], ["Ce", "2a", 0.2659, 0.0106, 0.9431], ["Ge", "2a", 0.2838, 0.4752, 0.1841], ["Se", "2a", 0.0779, 0.4228, 0.9208], ["Se", "2a", 0.0865, 0.4723, 0.3549], ["Se", "2a", 0.4678, 0.732, 0.7656], ["Se", "2a", 0.4886, 0.75, 0.22]], "relaxed_in": "r²SCAN+rVV10", "starting_structure": "a calculated one from the Materials Project"}, "values": {"curie_temperature_K": null}, "ground_state": {"method": "r²SCAN+rVV10", "program": "dft", "energy_above_hull_meV_per_atom": 0, "magnetic_order": "ferromagnetic", "kind_of_order_is_decided_in_this_method": false}, "notes_on_the_results": {"notes": ["Because of the f moments of Ce, none of the figures below is given as a value.", "They are fitted to E = −Σ J e·e over pairs of unit vectors, so a positive J favours parallel spins. There are 7 couplings, out to 9.4 Å, which take in those of longer bonds. The fit misses the energies by 0.00 meV per spin, where those energies span 0.69 meV per spin. The spins are Ce 1.0 μB, by the orders' net moments. Spin–orbit coupling is left out, and the functional describes the f moments of Ce badly, so what follows may be far from the truth.", "The chief couplings in meV, each with the first atom's number of such neighbours: Ce–Ce +0.26 (2 at 4.66 Å), −0.04 (2 at 5.38 Å), +0.07 (2 at 6.87 Å), +0.02 (2 at 7.03 Å), 0.00 (2 at 8.37 Å), 0.00 (2 at 8.89 Å), 0.00 (2 at 9.41 Å).", "All of one atom's couplings add up to: Ce +0.65 meV.", "In the model this order is stable against every small turn, so no spiral, canting or other order lies lower.", "In a classical Monte Carlo (UppASD) it orders at 0.98 K, against 2.5 K in mean field. In one direction its order has next to no stiffness, since its layers or chains are hardly coupled or since couplings cancel, and a lone layer or chain of such spins never quite orders. So the Monte Carlo's figure is only an estimate: the temperature at which the order spreads across the finite sample that was simulated, or across one of its layers. Whether and where the real crystal orders would depend on its anisotropy and on quantum fluctuations, which are left out. The Curie–Weiss temperature is +2.5 K.", "Magnons, by UppASD's linear spin-wave theory without anisotropy: their band is 2.7 meV wide, and the stiffness D of ħω = Dq² is 2.2 meV Å², the geometric mean of three principal values that run from 0.45 to 7.4. That is an exchange stiffness A of 0.00 pJ/m.", "The remaining notes are on the crystal's structure and ground state.", "The magnetic order is undecided, since the lowest states are too close to rank with confidence.", "Beside the open 4f shell of trivalent Ce, the gap in r²SCAN+rVV10 usually opens at the 4f levels, and one of this size was typically a third of HSE06's in our tests."]}, "run_times": {"this_property": ["r²SCAN+rVV10 single point, 17 runs (spin-polarised): from 5.2 min (14 atoms, 48 k-points) to 26 min (28 atoms, 3×3×3 k-mesh) on 16 vCPUs (AMD EPYC), summing to 3.8 h.", "UppASD, classical Heisenberg Monte Carlo temperature scan with the model's ground state and spin waves (2 spins and 14 couplings per cell, supercells of some thousands of spins): 17 s on 16 vCPUs (Intel Xeon).", "Together these used 60 vCPU-hours."]}}